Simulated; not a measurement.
{"formula": "LiTaO3", "space_group": "Cmcm", "property": "Seebeck coefficient against doping and temperature", "of": {"carriers": "holes"}, "method": {"name": "Boltzmann equation at a constant relaxation time, on HSE06's bands with spin–orbit coupling, as our own script fitted them to its levels and r²SCAN's", "program": "The DFT code and BoltzTraP2 26.3.1", "known_error": "In our only tests with gaps over 1 eV in r²SCAN, on three oxides and TiCoSb, whose gaps reach 2.2 eV, it fell short of all 14 measured coefficients, typically by a third."}, "notes": ["BoltzTraP2 interpolated the bands from 240 k-points that symmetry leaves distinct, and misses further points near the edges by about 1 meV.", "Each mass is that of one parabolic band with as many holes and the same conductivity or Seebeck coefficient.", "The values without an axis are for grains of all orientations side by side.", "While one sign of carrier conducts, the coefficient depends on how the relaxation time changes with energy, and not on its length. The second set of values has scattering in proportion to the density of states, which in doped crystals missed measurements by more, nearly always falling short, and sometimes had the wrong sign.", "Doping only moves the Fermi level in the static crystal's bands, which is crude at 10²¹ per cm³. Phonon drag and polarons are left out, and whether the crystal can be so doped or so heated isn't calculated.", "The remaining notes are on the crystal's structure and ground state.", "In a wide-gap oxide of Ti, V, Nb, Ta, Mo or W, the gap in r²SCAN is typically 0 to 15% below the measured edge of absorption, by our tests."], "caution": "Some of these results are doubtful; see the notes after them.", "values": {"net_doping_per_cm3": [1e+18, 1e+19, 1e+20, 1e+21], "seebeck_coefficient_microvolt_per_K": {"300 K": [664, 466, 271, 104], "600 K": [763, 565, 368, 187], "900 K": [825, 626, 429, 239]}, "seebeck_coefficient_with_scattering_by_density_of_states_microvolt_per_K": {"300 K": [631, 433, 240, 62], "600 K": [702, 503, 306, 114], "900 K": [750, 551, 354, 160]}, "seebeck_coefficient_by_axis_microvolt_per_K": {"a": {"300 K": [650, 452, 259, 134], "600 K": [830, 633, 438, 270], "900 K": [900, 702, 504, 310]}, "b": {"300 K": [667, 469, 274, 108], "600 K": [762, 564, 367, 182], "900 K": [816, 618, 420, 228]}, "c": {"300 K": [667, 468, 271, 93], "600 K": [740, 542, 344, 155], "900 K": [790, 592, 394, 202]}}, "conductivity_over_relaxation_time_1e18_per_ohm_m_s": {"300 K": [0.013, 0.13, 1.3, 12], "600 K": [0.012, 0.12, 1.2, 11], "900 K": [0.01, 0.1, 1.0, 9.8]}, "conductivity_over_relaxation_time_by_axis_1e18_per_ohm_m_s": {"a": {"300 K": [0.0047, 0.047, 0.45, 4.0], "600 K": [0.0053, 0.053, 0.53, 5.9], "900 K": [0.0065, 0.065, 0.66, 7.0]}, "b": {"300 K": [0.017, 0.17, 1.6, 17], "600 K": [0.016, 0.16, 1.6, 15], "900 K": [0.013, 0.13, 1.3, 12]}, "c": {"300 K": [0.017, 0.17, 1.7, 16], "600 K": [0.015, 0.15, 1.5, 13], "900 K": [0.011, 0.11, 1.1, 9.9]}}, "fermi_level_below_the_valence_band_top_eV": {"300 K": [-0.14, -0.08, -0.02, 0.09], "600 K": [-0.33, -0.21, -0.09, 0.05], "900 K": [-0.56, -0.38, -0.2, 0.0]}, "conductivity_mass_in_electron_masses": {"300 K": [2.2, 2.2, 2.2, 2.3], "600 K": [2.4, 2.4, 2.4, 2.5], "900 K": [2.7, 2.7, 2.8, 2.9]}, "seebeck_mass_in_electron_masses": {"300 K": [3.8, 3.8, 3.7, 3.8], "600 K": [4.0, 4.0, 4.1, 4.3], "900 K": [4.3, 4.3, 4.4, 4.5]}, "highest_power_factor_over_relaxation_time_1e10_W_per_m_K2_s": {"300 K": 13, "600 K": 40, "900 K": 56}, "doping_at_that_power_factor_per_cm3": {"300 K": 1e+21, "600 K": 1e+21, "900 K": 1e+21}, "seebeck_coefficient_at_that_power_factor_microvolt_per_K": {"300 K": 104, "600 K": 187, "900 K": 239}, "gap_of_these_bands_eV": 4.12}, "structure": {"cell": {"a": 7.47, "b": 7.589, "c": 7.639}, "sites": [["Li", "4c", 0, 0.0142, 0.25], ["Li", "4c", 0, 0.4582, 0.25], ["Ta", "8d", 0.25, 0.25, 0], ["O", "8e", 0.3195, 0, 0], ["O", "8f", 0, 0.1841, 0.5613], ["O", "8g", 0.1832, 0.2344, 0.25]], "relaxed_in": "r²SCAN", "starting_structure": "a guess, made by putting other elements into another crystal's structure, and relaxing or resizing it with learned potentials"}, "ground_state": {"method": "r²SCAN", "program": "dft", "energy_above_hull_meV_per_atom": 51, "magnetic_order": "none"}, "notes_on_the_results": {"notes": ["The bands are r²SCAN's, corrected by a fit to HSE06's own levels at 42 k-points. Near the edges the fit misses a point that is left out of it by about 3 meV, on average.", "The bands have a gap of 4.12 eV, against a gap of 3.13 eV in r²SCAN with spin–orbit coupling.", "Within 0.3 eV of their top, the valence bands have maxima at a point near k = (0.28, 0, 0) (2 valleys), at a point near k = (0, 0.17, 0) (2 valleys), at Γ (one valley, 0.10 eV lower), at Γ (one valley, 0.19 eV lower) and further off at other points. Here k is in the reciprocal axes of the conventional cell. Valleys with a barrier of under 15 meV between them count as one.", "The highest power factor is sought among the dopings of 10¹⁷ to 10²¹ per cm³ that give the coefficient the carriers' own sign, and leave the Fermi level within 0.5 eV of the gap. At 300, 600 and 900 K it is still rising at one of those limits.", "The remaining notes are on the crystal's structure and ground state.", "The crystal lies 51 meV per atom above another structure of this formula, a measured one (COD 2101846) in space group R3c."]}, "run_times": {"this_property": ["r²SCAN+SOC single point with band energies, 6 runs (20 atoms, 36 k-points): from 10 s (bands at 5 k-points) to 41 s (bands at 92 k-points) on 16 vCPUs, summing to 2.4 min.", "Gaussian-process model of a hybrid's correction to the bands, 3 runs: 1 to 2 s each on 4 vCPUs (AMD EPYC), summing to 5 s.", "HSE06+SOC single point with band energies, 3 runs (20 atoms, 32 k-points, light settings): from 73 s to 2.9 min (both of those: bands at 9 k-points) on 16 vCPUs, summing to 5.5 min.", "BoltzTraP2, band interpolation and Boltzmann transport (20 atoms, 16 bands, 240 irreducible k-points): 5 s on 4 vCPUs (AMD EPYC).", "BoltzTraP2, band interpolation and search for valleys (20 atoms, 16 bands, 240 irreducible k-points): 3 s on 4 vCPUs (AMD EPYC).", "Together these used 2.1 vCPU-hours."]}}